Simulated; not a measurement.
{"formula": "C6H7Br2N", "space_group": "P2_1/c", "property": "effective masses", "method": {"name": "r²SCAN+rVV10 without spin–orbit coupling or phonons, as the bare bands' conductivity masses, averaged over each edge's carriers at 300 K", "program": "The DFT code and BoltzTraP2 26.3.1"}, "notes": ["A carrier's mass is the harmonic mean over directions.", "The distance to the next band is the least at one k-point, among the states within 0.1 eV of the edge.", "Values are capped at 50 mₑ. A heavier mass is only rough, and the interpolation's noise can make it far too light.", "Coordinates of k are in the reciprocal axes of the conventional cell.", "The remaining notes are on the crystal's structure and ground state.", "In a crystal of molecules, the gap in r²SCAN+rVV10 was typically 35 to 45% narrower than by G₀W₀ in our tests."], "caution": "Some of these results are doubtful; see the notes after them.", "values": {"electron_mass_mₑ": 8.1, "electron_masses_by_direction_mₑ": {"at 5° from a": 3.3, "at 5° from the normal to the ab plane": 20, "along b": "over 50"}, "electron_density_of_states_mass_mₑ": 12, "effective_density_of_conduction_states_at_300_K_per_cm3": 1.1e+21, "conduction_bottom_at": "zone-boundary point k = (0, 0.5, 0)", "distance_to_the_next_conduction_band_eV": 0.0, "hole_mass_mₑ": 15, "hole_masses_by_direction_mₑ": {"at 20° from a": 8.5, "along b": 18, "at 20° from the normal to the ab plane": 34}, "hole_density_of_states_mass_mₑ": 14, "effective_density_of_valence_states_at_300_K_per_cm3": 1.3e+21, "valence_top_at": "near k = (0.03, 0.02, 0.2)", "distance_to_the_next_valence_band_eV": 0.0}, "structure": {"cell": {"a": 7.825, "b": 13.206, "c": 7.578, "beta": 103.05}, "sites": [["C", "4e", 0.0112, 0.1372, 0.2764], ["C", "4e", 0.1176, 0.6908, 0.8159], ["C", "4e", 0.1306, 0.7035, 0.3249], ["C", "4e", 0.2519, 0.631, 0.9133], ["C", "4e", 0.28, 0.6616, 0.4339], ["C", "4e", 0.3977, 0.6767, 0.0206], ["H", "4e", 0.0006, 0.6561, 0.734], ["H", "4e", 0.0376, 0.5634, 0.1937], ["H", "4e", 0.0896, 0.1723, 0.3977], ["H", "4e", 0.246, 0.5492, 0.909], ["H", "4e", 0.3033, 0.5807, 0.4484], ["H", "4e", 0.5139, 0.6854, 0.6116], ["H", "4e", 0.5067, 0.6354, 0.102], ["N", "4e", 0.4066, 0.722, 0.527], ["Br", "4e", 0.1786, 0.1084, 0.1206], ["Br", "4e", 0.3221, 0.0788, 0.7177]], "relaxed_in": "r²SCAN+rVV10", "starting_structure": "a measured one from the Crystallography Open Database"}, "ground_state": {"method": "r²SCAN+rVV10", "program": "dft", "energy_above_hull_meV_per_atom": 179, "magnetic_order": "none"}, "notes_on_the_results": {"notes": ["The conduction band comes within 0.02 eV of its bottom at a point near k = (0.03, 0.02, 0.2) too.", "Electrons, whose edge lies at the zone-boundary point k = (0, 0.5, 0): 3.26 mₑ at 5° from a, 19.9 at 5° from the normal to the ab plane and 72 along b, with a harmonic mean of 8.09. Their band comes within 0.02 eV of that edge at a point near k = (0.03, 0.02, 0.2), where the gap counts as direct. Their density-of-states mass, with all bands and valleys, is 12.1 mₑ. Two bands meet at the edge, to within 5 meV.", "A check of the slopes at some points suggests that the interpolation makes the holes about 8% too heavy."], "on_the_method": {"known_error": "We have no test on crystals of molecules or on bands as narrow as its electrons' and holes', whose masses depend strongly on the functional, and whose real carriers often hop as small polarons."}}, "run_times": {"this_property": ["r²SCAN+rVV10 single point with band energies, 6 runs (64 atoms, 12 k-points): from 14 s (bands at 2 k-points) to 2.9 min (bands at 320 k-points) on 16 vCPUs (Intel Xeon), summing to 7.0 min.", "BoltzTraP2, band interpolation and Boltzmann transport (64 atoms, 18 bands, 248 irreducible k-points): 5 s on 4 vCPUs (Intel Xeon).", "Together these used 1.9 vCPU-hours."]}}